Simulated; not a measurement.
{"formula": "Bi2AuPuO8", "space_group": "P-1", "property": "relaxed structure and formation energy", "method": {"name": "r²SCAN+U (U = 1 eV on Pu)", "program": "dft", "known_error": "On 18 oxides and halides of Np and Pu in our tests, each left out of the fit of its elements' energies, it missed measured formation enthalpies by 0.04 eV per atom on average, but, partly against estimated enthalpies, it put some halides 0.05 to 0.27 too low."}, "notes": ["A learned potential took the relaxation's first steps, and DFT finished it. No distortion of lower symmetry was looked for, except any that an order of spins or orbitals brings, so the crystal may be unstable against one.", "The values with spin–orbit coupling rest on a further run, with no atom moved and the spins started along c. All the others leave it out. Without spin–orbit coupling, the formation energy of a compound of Pb or Bi is probably too low.", "The hull is built from a list of measured and predicted phases of these elements, in the same method. Most of those were relaxed by a learned potential and then loosely by DFT, which in a few left the potential's cell as it was.", "The energies of the metals with a U, and of O₂, F₂ and Cl₂, each have a shift that is fitted to measured formation enthalpies.", "The density takes Pu's mass number as 244.", "A label such as O1 counts that element's sites, in the structure's order.", "The formation energy is relative to rhombohedral Bi, fcc Au, Pu's fitted energy and O₂'s fitted energy.", "Our list of phases has no other structure of this formula, so none was compared.", "The moments on plutonium are the spins alone, without the orbital moment, which opposes the spin and is usually as large or larger. The real moments on plutonium, and their order, may be quite different, or they may vanish.", "Plutonium has no stable isotope, so this crystal is radioactive.", "The formation energy isn't corrected for spin–orbit coupling.", "In our tests on NpO₂ and PuO₂, the gap in r²SCAN+U was 0.9 to 1.4 eV too narrow (against the measured gaps in McCleskey et al., J. Appl. Phys. 113, 013515, 2013).", "With spin–orbit coupling a gap in r²SCAN+U is usually too narrow, so it needn't be nearer the real one than the gap without.", "r²SCAN+U can choose the wrong magnetic order, or give one to a crystal that really has none."], "caution": "Some of these results are doubtful; see the notes after them.", "structure": {"cell": {"a": 4.774, "b": 5.035, "c": 7.45, "alpha": 86.52, "beta": 90.64, "gamma": 84.78}, "sites": [["Bi", "2i", 0.4249, 0.4748, 0.7658], ["Au", "1a", 0, 0, 0], ["Pu", "1b", 0, 0, 0.5], ["O", "2i", 0.1046, 0.2907, 0.3628], ["O", "2i", 0.192, 0.1235, 0.7771], ["O", "2i", 0.2767, 0.676, 0.0214], ["O", "2i", 0.3366, 0.7925, 0.4443]], "relaxed_in": "r²SCAN+U (U = 1 eV on Pu)", "before_relaxation": {"source": "a calculated one from the Alexandria database", "space_group": "P-1", "cell": {"a": 4.871, "b": 5.147, "c": 7.438, "alpha": 85.37, "beta": 89.04, "gamma": 85.04}, "sites": [["Bi", "2i", 0.4344, 0.4733, 0.7621], ["Au", "1a", 0, 0, 0], ["Pu", "1b", 0, 0, 0.5], ["O", "2i", 0.1299, 0.2776, 0.3527], ["O", "2i", 0.1766, 0.1317, 0.7648], ["O", "2i", 0.2896, 0.6901, 0.0165], ["O", "2i", 0.3351, 0.7743, 0.4578]]}}, "values": {"formation_energy_eV_per_atom": -1.479, "energy_above_hull_meV_per_atom": 79, "band_gap_eV": 1.16, "gap_is_direct": false, "least_direct_gap_eV": 1.35, "density_g_per_cm3": 9.21, "volume_Å3_per_atom": 14.83, "magnetic_order": "ferromagnetic", "kind_of_order_is_decided_in_this_method": false, "net_moment_μB_per_formula_unit": 1.0, "band_gap_with_spin_orbit_eV": 1.02, "dimensions_of_bonding": 3, "is_polar": false, "nearest_neighbours_Å": {"Pu–O": 1.84, "Au–O": 2.0, "Bi–O": 2.17}, "neighbours": {"Bi": "7 O (4 at 2.17 to 2.36 and 3 at 2.78 to 2.82 Å) [1 more O at 3.36 Å]", "Au": "4 O at 2.00 Å [AuO₄ square]", "Pu": "6 O (2 at 1.84, 2 at 1.90 and 2 at 2.39 Å) [PuO₆ octahedron, uneven bonds, angles 84 to 96°]", "O1": "1 Pu at 1.84 Å and 2 Bi at 2.78 and 2.82 Å", "O2": "1 Au at 2.00 Å, 1 Bi at 2.17 Å and 1 Pu at 2.39 Å", "O3": "1 Au at 2.00 Å and 2 Bi at 2.17 and 2.30 Å", "O4": "1 Pu at 1.90 Å and 2 Bi at 2.36 and 2.80 Å"}, "shortest_distances_of_other_pairs_Å": {"Bi–Bi": 3.58, "Bi–Au": 3.65, "Bi–Pu": 3.65, "Au–Pu": 3.73}, "lowest_mixture_of_other_formulas": [{"formula": "Bi4Au2O9", "space_group": "Pbca", "share_of_atoms": 0.625, "formation_energy_eV_per_atom": -1.048, "structure_is_from": "the Materials Project"}, {"formula": "PuO2", "space_group": "Fm-3m", "share_of_atoms": 0.25, "formation_energy_eV_per_atom": -3.613, "structure_is_from": "the Materials Project"}, {"formula": "O2", "share_of_atoms": 0.125}], "energy_above_that_mixture_meV_per_atom": 79}, "notes_on_the_results": {"notes": ["The lowest orders that were compared lie within 1 meV per magnetic atom of each other, so in this method the crystal would order only below about 10 K, if at all, unless other pairs of spins couple more strongly.", "Through its 7 O, Bi shares edges with 2 Bi and 1 Pu, and corners with 2 Bi, 3 Au and 3 Pu. Through its 4 O, Au shares corners with 6 Bi and 2 Pu. Through its 6 O, Pu shares edges with 2 Bi, and corners with 6 Bi and 2 Au.", "The magnetic order is undecided, since the lowest states are too close to rank with confidence.", "The gap depends on the order: in r²SCAN+U and on the same k-points, another state, with opposed spins and no net moment, has a gap that is 0.09 eV wider.", "Occupations of the f shells' natural orbitals, out of 1 for each spin, with U = 1 eV on Pu: Pu, majority 0.99, 0.61, 0.56, 0.29, 0.25, 0.24, 0.19 and minority 0.53, 0.45, 0.24, 0.22, 0.20, 0.18, 0.01. These 5f orbitals are found without spin–orbit coupling, which would mix them, so the real states are combinations of them.", "The electrons with a U may settle in several states, and this is the lowest that a search found in this cell.", "The band gap runs from the top of the valence bands at a point near k = (0.31, 0.52, 0.24) in the minority spin to the bottom of the conduction bands at the zone-boundary point k = (0, 0, 0.5) in the other. The least direct gap within one spin lies at a point near k = (0.35, 0.52, 0.34). Here k is in the reciprocal axes of the conventional cell.", "Spin–orbit coupling changes the gap by at most a third, and on average narrows the direct gaps by under a third of the least one, so the bands are taken not to be inverted by it."]}, "run_times": {"relaxation_and_ground_state": ["The learned potential PET-OMat, first guess at the structure, which DFT may not use (12 atoms): 8 s on 4 vCPUs (Intel Xeon).", "r²SCAN+U single point, 7 runs (12 atoms): from 34 s (32 k-points, spin-polarised, light settings) to 75 s (60 k-points, spin-polarised, light settings) on 4 vCPUs (Intel Xeon), summing to 6.0 min.", "r²SCAN+U single point, 11 runs (spin-polarised): from 12 s (24 atoms, 32 k-points, light settings) to 1.7 min (24 atoms, 112 k-points) on 16 vCPUs, summing to 7.5 min.", "r²SCAN+U search for the lowest filling of the orbitals, 2 runs (12 atoms, 18 k-points, spin-polarised, light settings): 24 to 29 s each on 4 vCPUs (Intel Xeon).", "r²SCAN+U relaxation (12 atoms, 60 k-points, spin-polarised, 11 steps): 1.9 min on 16 vCPUs (Intel Xeon).", "r²SCAN+U single point with band energies, 3 runs (12 atoms, 224 k-points, spin-polarised): from 48 s (bands at 59 k-points) to 94 s (bands at 178 k-points) on 16 vCPUs (Intel Xeon), summing to 3.5 min.", "r²SCAN+U single point with band energies (12 atoms, 36 k-points, bands at 20 k-points, spin-polarised): 71 s on 4 vCPUs (Intel Xeon).", "r²SCAN+U+SOC single point with band energies, 2 runs (12 atoms, 36 k-points): 93 s (bands at 20 k-points) and 9.6 min (with a search for the band edges over many further k-points) on 16 vCPUs (Intel Xeon).", "Together these used 7.0 vCPU-hours."]}}